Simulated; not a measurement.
{"formula": "AgMg2GaS4", "space_group": "I-42m", "property": "vacancy", "of": {"defect": "Ag vacancy", "charge": 0}, "method": {"name": "r²SCAN supercell, relaxed in a fixed cell", "program": "dft", "known_error": "In 25 pure metals the vacancy's energy was 0.3 eV from the measured one on average and up to 1.1 eV off, and five vacancies other than O's in compounds with a gap were 0.2 to 1.1 eV too low; no alloy or metallic compound was checked, and of magnetic compounds only two oxides, whose O vacancies were 0.3 and 0.9 eV too high."}, "notes": ["It is in a supercell of 64 atoms that repeats every 11.5 Å.", "In the compound the chemical potential of Ag is at most its element's, and wherever it is lower, the vacancy costs less by as much.", "This functional tends to spread holes that may really be localised, with a distortion and a deep level, and no starting structure was made to localise a single one.", "Only the neutral defect was calculated, though in a crystal with a gap a charged one may cost less.", "The remaining notes are on the crystal's structure and ground state.", "r²SCAN puts Cu's and Ag's filled d levels too high, so such a compound's gap is typically 0.6 to 1.1 eV too narrow, and can close."], "caution": "Some of these results are doubtful; see the notes after them.", "structure": {"cell": {"a": 5.737, "c": 10.749}, "sites": [["Ag", "2a", 0, 0, 0], ["Mg", "4d", 0, 0.5, 0.25], ["Ga", "2b", 0, 0, 0.5], ["S", "8i", 0.2285, 0.2285, 0.3763]], "relaxed_in": "r²SCAN", "starting_structure": "a calculated one from the Alexandria database"}, "values": {"formation_energy_with_its_atom_put_in_its_element_eV": 1.66, "the_same_with_no_atom_moved_eV": 1.82, "element_as": "fcc Ag (space group Fm-3m)", "change_of_net_moment_muB": null}, "ground_state": {"method": "r²SCAN", "program": "dft", "energy_above_hull_meV_per_atom": 12, "magnetic_order": "none"}, "notes_on_the_results": {"notes": ["Relaxing moves the nearest atoms: 4 S by 0.08 Å inwards.", "It has no moment in this cell, where both spins share an odd number of electrons equally, though a lone vacancy would have at least one unpaired. The crystal's gap in r²SCAN is 2.62 eV, and the vacancy leaves 1.0 holes in the valence band or near it. Electrons or holes crowd the band of so small a cell, and an estimate of that, 0.11 eV, has been taken off the energy. Even so, the vacancy's energy can lie 0.5 eV from a lone one's.", "A learned potential (PET-OMat) gave DFT its first guess, and found no other low minimum by pushing the atoms around this vacancy."]}, "run_times": {"this_property": ["The learned potential PET-OMat, relaxations of a supercell with a vacancy (63 atoms, 1 defect position): 24 s on 16 vCPUs (Intel Xeon).", "r²SCAN relaxation in a fixed cell, 2 runs (9 k-points, 4 steps): 21 s (63 atoms) and 21 s (64 atoms) on 16 vCPUs (AMD EPYC).", "r²SCAN single point, 3 runs (63 atoms): from 24 s (16 k-points) to 47 s (9 k-points, spin-polarised) on 16 vCPUs (AMD EPYC), summing to 1.8 min.", "r²SCAN single point, 3 runs: from 7 s (8 atoms, 72 k-points) to 38 s (63 atoms, 9 k-points) on 4 vCPUs (AMD EPYC), summing to 54 s.", "Together these used 50 vCPU-minutes.", "Its runs, timed or not, include those on the perfect crystal, but not any shared ones behind its element's energy."]}}